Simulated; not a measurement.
{"formula": "HfZn2Ga", "space_group": "P4/mmm", "property": "electric field gradients and quadrupole couplings", "method": {"name": "r²SCAN", "program": "dft", "known_error": "In our tests on 74 crystals, 83 quadrupole couplings of various elements lay typically 10% from the measured ones, and within 25% four times in five, though small ones can be far off."}, "notes": ["The gradients are for atoms at rest. Vzz is the tensor's principal value of largest size. A coupling is the size of eQVzz/h, for the isotope's tabulated quadrupole moment Q (Stone, IAEA, INDC(NDS)-0833, 2021).", "Spin–orbit coupling is left out, which can move the gradients at and beside Hf. In our tests it moved some heavy elements' by next to nothing, and Bi's in Bi₂Se₃ by over half."], "caution": "Some of these results are doubtful; see the notes after them.", "structure": {"cell": {"a": 3.957, "c": 4.084}, "sites": [["Hf", "1a", 0, 0, 0], ["Zn", "2e", 0, 0.5, 0.5], ["Ga", "1c", 0.5, 0.5, 0]], "relaxed_in": "r²SCAN", "starting_structure": "a calculated one from the Materials Project"}, "values": {"sites": {"Hf": {"Vzz_1e21_V_per_m2": 0.99, "asymmetry": 0.0, "isotope": "177Hf", "quadrupole_coupling_size_MHz": 80.7, "highest_NQR_line_MHz": 17.3}, "Zn": {"Vzz_1e21_V_per_m2": 4.96, "asymmetry": 0.18, "isotope": "67Zn", "quadrupole_coupling_size_MHz": 14.6, "highest_NQR_line_MHz": 4.36}, "Ga": {"Vzz_1e21_V_per_m2": 10.2, "asymmetry": 0.0, "Vzz_axis": "along c", "isotope": "69Ga", "quadrupole_coupling_size_MHz": 42.0, "highest_NQR_line_MHz": 21.0}}}, "ground_state": {"method": "r²SCAN", "program": "dft", "energy_above_hull_meV_per_atom": 0, "magnetic_order": "none"}, "notes_on_the_results": {"notes": ["By Löwdin's projections, Ga's p orbital along the axis of Vzz holds 0.88 electrons, and the two across it 1.01 each on average. These counts move charge from anions to cations, so they compare only between sites with like neighbours, and to about 0.03 electron. In our tests an imbalance of under 0.2 electron followed the gradient poorly.", "At Hf and Zn, a coarser mesh of k-points may change the gradient by up to a quarter, or by 0.04 × 10²¹ V/m² where it is small."]}, "run_times": {"this_property": ["r²SCAN single point with electric field gradients (4 atoms, 14,896 k-points): 13 s on 16 vCPUs (AMD EPYC).", "r²SCAN single point with electric field gradients (4 atoms, 6,144 k-points): 31 s on 4 vCPUs (AMD EPYC).", "r²SCAN single point (4 atoms, 3,168 k-points): 22 s on 4 vCPUs (AMD EPYC).", "Together these used 7.0 vCPU-minutes."]}}